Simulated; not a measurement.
{"formula": "ZrVSe4", "space_group": "C2/m", "property": "band gap", "method": {"name": "HSE06, without phonons or spin–orbit coupling", "program": "dft", "known_error": "In our tests HSE06 left no gap in two magnets that are measured to have one of about 1 eV or more."}, "notes": ["The calculation keeps the crystal's symmetry, so it could miss a gap that needs orbitals or charges to order, or atoms to pair.", "The remaining notes are on the crystal's structure and ground state.", "Without a U, r²SCAN+rVV10 can turn an insulating sulfide or selenide with moments into a metal, as r²SCAN did GaV₄S₈ in our tests, though most such metals had no gap in HSE06 either.", "r²SCAN+rVV10 can give a metal moments that are too large, or that the real one lacks, and can choose the wrong order."], "caution": "The crystal's structure or ground state is in some doubt; see the notes after the results.", "structure": {"cell": {"a": 13.745, "b": 3.616, "c": 6.25, "beta": 116.8}, "sites": [["Zr", "2a", 0, 0, 0], ["V", "2d", 0, 0.5, 0.5], ["Se", "4i", 0.124, 0, 0.7731], ["Se", "4i", 0.3702, 0, 0.693]], "relaxed_in": "r²SCAN+rVV10", "starting_structure": "a calculated one from the Alexandria database"}, "values": {"band_gap_eV": 0.0}, "ground_state": {"method": "r²SCAN+rVV10", "program": "dft", "energy_above_hull_meV_per_atom": 78, "band_gap_eV": 0.0, "magnetic_order": "ferromagnetic", "kind_of_order_is_decided_in_this_method": false}, "notes_on_the_results": {"notes": ["Neither spin has a gap at the Fermi level in HSE06.", "The remaining notes are on the crystal's structure and ground state.", "The magnetic order is undecided, since the lowest states are too close to rank with confidence."]}, "run_times": {"this_property": ["HSE06 single point with band energies, 2 runs (6 atoms, 135 k-points, bands at 10 k-points, spin-polarised): 56 to 57 s each on 16 vCPUs (AMD EPYC).", "PBEsol+U single point, 6 runs (6 atoms, 16 k-points, spin-polarised): 5 to 11 s each on 4 vCPUs (AMD EPYC), summing to 47 s.", "PBEsol+U search for the lowest filling of the orbitals (6 atoms, 16 k-points, spin-polarised, light settings): 46 s on 4 vCPUs (AMD EPYC).", "Together these used 36 vCPU-minutes."]}}